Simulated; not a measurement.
{"formula": "ZrRhIrSn", "space_group": "I-4m2", "property": "Mössbauer parameters", "of": {"nucleus": "193Ir"}, "method": {"name": "r²SCAN", "program": "dft", "known_error": "These runs use's own PAW data, which differ from the ground state's."}, "notes": ["Spin–orbit coupling is left out, which can move the gradients at and beside Ir and Sn. In our tests it moved some heavy elements' by next to nothing, and Bi's in Bi₂Se₃ by over half."], "values": {"sites": {"Ir": {"isomer_shift_mm_per_s": -0.23, "quadrupole_splitting_mm_per_s": -1.43, "Vzz_1e21_V_per_m2": -9.28, "asymmetry": 0, "Vzz_axis": "along c"}}}, "structure": {"cell": {"a": 4.245, "c": 7.557}, "sites": [["Zr", "2a", 0, 0, 0], ["Rh", "2c", 0, 0.5, 0.25], ["Ir", "2d", 0, 0.5, 0.75], ["Sn", "2b", 0, 0, 0.5]], "relaxed_in": "r²SCAN", "starting_structure": "a calculated one from the Alexandria database"}, "ground_state": {"method": "r²SCAN", "program": "dft", "energy_above_hull_meV_per_atom": 36, "magnetic_order": "none"}, "notes_on_the_results": {"notes": ["The parameters are for atoms at rest. Velocities are for the γ ray of 73 keV. The splitting has the sign of eQVzz, for the ground level's tabulated quadrupole moment Q of +751 mb (Stone, IAEA, INDC(NDS)-0833, 2021).", "By Löwdin's projections in the DFT code, Ir's d orbitals hold 8.11 electrons, and dxy + dx²−y² − (dxz + dyz)/2 − dz² is −0.09, with z along the axis of Vzz. These counts move charge from anions to cations, so they compare only between sites with like neighbours, and to about 0.03 electron. A positive imbalance makes Vzz more positive, but uneven p orbitals, which aren't counted, often outweigh it.", "The isomer shift is against Ir metal, from the density at the nucleus by a straight line that is fitted to the measured shifts of 7 sites. So few sites make the known error itself unsure, and five of them are complex ions, which we calculated in salts of our own choice."]}, "run_times": {"this_property": ["r²SCAN single point with electric field gradients (4 atoms, 16,000 k-points): 1.9 min on 4 vCPUs (Intel Xeon).", "r²SCAN single point with electric field gradients on a coarser k-mesh as a check (4 atoms, 19×19×19 k-mesh): 65 s on 4 vCPUs (Intel Xeon).", "r²SCAN single point (4 atoms, 3,456 k-points): 36 s on 4 vCPUs (AMD EPYC).", "Together these used 14 vCPU-minutes."]}}